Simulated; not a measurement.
{"formula": "Mg2RhBi", "space_group": "P4/mmm", "property": "Bader charges", "method": {"name": "r²SCAN, with Bader's analysis of the density", "program": "our DFT code", "known_error": "In our tests on over 100 crystals, our DFT code's and VASP's mean charges of an element differed by 0.01 e in the median, and by about 0.3 e at most, in perchlorates, where our DFT code's match a calculation with all the electrons."}, "notes": ["A Bader charge is not an oxidation state: in a salt it's usually smaller, and in an alloy it also counts how the atoms share the space.", "Our own script averages the atoms' charges, and gives any maximum of the density on a bond between two like atoms of a non-metal or metalloid to those atoms.", "Electrons between the atoms, as in an electride, count as an atom's unless the density has a maximum there.", "The values leave out spin–orbit coupling."], "values": {"mean_charges_e": {"Mg": 1.54, "Rh": -2.32, "Bi": -0.76}, "mean_basin_volumes_Å3": {"Mg": 6.6, "Rh": 32.2, "Bi": 36.4}}, "structure": {"cell": {"a": 3.228, "c": 7.847}, "sites": [["Mg", "2g", 0, 0, 0.1824], ["Rh", "1c", 0.5, 0.5, 0], ["Bi", "1d", 0.5, 0.5, 0.5]], "relaxed_in": "r²SCAN", "starting_structure": "a calculated one from the Alexandria database"}, "ground_state": {"method": "r²SCAN", "program": "our DFT code", "energy_above_hull_meV_per_atom": 94, "magnetic_order": "none"}, "run_times": {"this_property": ["Our DFT code, r²SCAN single point with Bader charges (4 atoms, 2,560 k-points): 15 s on 4 vCPUs (AMD EPYC)."]}}